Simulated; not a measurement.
{"formula": "Bi2RhS4", "space_group": "C2/m", "property": "magnetic moments under pressure", "method": {"name": "r²SCAN, from cells of slightly less and more volume with the shape and atoms relaxed, at 0 K", "program": "dft", "known_error": "In our tests of r²SCAN on three strongly magnetic metals, the net moment's fall with pressure was within 12% of the measured one in two of them, but three times too small in YFe₂, and in 29 crystals whose d ln m/d ln V was 1 or more, another meta-GGA found no magnetic order in half, and typically differed by a factor of two in the rest."}, "notes": ["The values leave out spin–orbit coupling.", "The remaining notes are on the crystal's structure and ground state.", "The magnetic orders were compared without spin–orbit coupling, which is strong on Rh, and can change which is lowest."], "caution": "Some of these results are doubtful; see the notes after them.", "values": {"log_moment_slope_with_log_volume": null, "hydrostatic_bulk_modulus_GPa": 33.2}, "structure": {"cell": {"a": 12.089, "b": 3.898, "c": 14.626, "beta": 113.46}, "sites": [["Bi", "4i", 0.1619, 0, 0.366], ["Bi", "4i", 0.1995, 0, 0.8588], ["Rh", "2a", 0, 0, 0], ["Rh", "2d", 0, 0.5, 0.5], ["S", "4i", 0.14, 0, 0.5418], ["S", "4i", 0.1533, 0, 0.1615], ["S", "4i", 0.3883, 0, 0.0329], ["S", "4i", 0.4937, 0, 0.3345]], "relaxed_in": "r²SCAN", "starting_structure": "a calculated one from the Open Quantum Materials Database"}, "ground_state": {"method": "r²SCAN", "program": "dft", "energy_above_hull_meV_per_atom": 105, "magnetic_order": "antiferromagnetic"}, "notes_on_the_results": {"notes": ["With 2% less and more volume (steps of 0.02 in ln V), and the shape and atoms relaxed, in the same magnetic order, the pressure changes by +0.71 and −0.62 GPa, which is a bulk modulus of 33.2 GPa. Each 1% of volume changes a by 0.10%, b by 0.04% and c by 0.73%, and the angles too.", "The integral of the spin density's size, which is 0.11 μB per atom, changes by +2.59% when squeezed and by −0.74% when stretched. Those make no single slope, as where the spin state changes. The squeezed side alone gives a d ln m/d ln V of −1.30 and the stretched side −0.37, and neither counts as a result.", "Its elastic constants didn't settle whether the structure is mechanically stable, and these results are for it with its symmetry kept.", "The remaining notes are on the crystal's structure and ground state.", "DFT often gives a metal weak moments that the real one lacks, so this one's may not be real.", "The ground state's bands, in r²SCAN, touch or overlap only slightly, and that functional can close a real gap.", "Spin–orbit coupling takes the ground state's density of states at the Fermi level from 0.18 to 0.33 per eV per atom.", "Spin–orbit coupling takes the ground state's largest spin moment from 0.46 to 0.32 μB."]}, "run_times": {"this_property": ["r²SCAN relaxation in a fixed cell, 9 runs (28 atoms, 168 k-points, spin-polarised): from 97 s (4 steps) to 3.0 min (6 steps) on 16 vCPUs, summing to 20 min."]}}